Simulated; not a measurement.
{"formula": "Li3Au5", "space_group": "Cmmm", "property": "relaxed structure and formation energy", "method": {"name": "r²SCAN", "program": "dft", "known_error": "On alloys and other crystals with few anions or none in our tests, it missed measured formation enthalpies by 0.05 eV per atom and volumes by 1.5% on average. Its competing phases and elements may have used any of our builds. Put on one zero, their energies agreed within 0.13 meV per atom in nine of ten, but about one magnetic run in fifty ended in another state."}, "notes": ["The values with spin–orbit coupling rest on a further run, with no atom moved. All the others leave it out.", "The hull is built from a list of measured and predicted phases of these elements, in the same method. Most of those were relaxed by a learned potential and then loosely by DFT, which in a few left the potential's cell as it was.", "In our tests the cohesive energies of 22 transition metals missed by 0.4 eV per atom on average, and a compound carries its elements' errors in proportion.", "The states at the Fermi level are averaged over about 0.1 eV.", "A label such as Li1 counts that element's sites, in the structure's order.", "The formation energy is relative to bcc Li and fcc Au.", "Our list of phases has no other structure of this formula, so none was compared."], "structure": {"cell": {"a": 7.407, "b": 8.158, "c": 4.15}, "sites": [["Li", "2a", 0, 0, 0], ["Li", "4j", 0, 0.2724, 0.5], ["Au", "2b", 0.5, 0, 0], ["Au", "4e", 0.25, 0.25, 0], ["Au", "4h", 0.2155, 0, 0.5]], "relaxed_in": "r²SCAN", "before_relaxation": {"source": "a calculated one from the Open Quantum Materials Database", "space_group": "Cmmm", "cell": {"a": 7.214, "b": 8.389, "c": 4.252}, "sites": [["Li", "2a", 0, 0, 0], ["Li", "4j", 0, 0.2745, 0.5], ["Au", "2b", 0.5, 0, 0], ["Au", "4e", 0.25, 0.25, 0], ["Au", "4h", 0.2131, 0, 0.5]]}}, "values": {"formation_energy_eV_per_atom": -0.458, "energy_above_hull_meV_per_atom": 0, "cohesive_energy_eV_per_atom": 3.19, "band_gap_eV": 0.0, "states_at_fermi_level_per_eV_per_atom": 0.23, "unenhanced_sommerfeld_coefficient_mJ_per_K2_per_mol_of_atoms": 0.54, "density_g_per_cm3": 13.32, "volume_Å3_per_atom": 15.67, "magnetic_order": "none", "formation_energy_with_spin_orbit_eV_per_atom": -0.458, "band_gap_with_spin_orbit_eV": 0.0, "states_at_fermi_level_with_spin_orbit_per_eV_per_atom": 0.23, "dimensions_of_bonding": 3, "is_polar": false, "nearest_neighbours_Å": {"Li–Au": 2.62, "Au–Au": 2.75}, "neighbours": {"Li1": "8 Au (4 at 2.62 and 4 at 2.75 Å) and 4 Li at 3.04 Å [distorted cuboctahedron]", "Li2": "10 Au at 2.74 to 2.81 Å and 2 Li at 3.04 Å [cuboctahedron]", "Au1": "8 Au (4 at 2.75 and 4 at 2.96 Å) and 4 Li at 2.78 Å [cuboctahedron]", "Au2": "6 Li (2 at 2.75 and 4 at 2.79 Å) and 6 Au (2 at 2.75 and 4 at 2.92 Å) [cuboctahedron]", "Au3": "6 Li (2 at 2.62, 2 at 2.74 and 2 at 2.81 Å) and 6 Au (4 at 2.92 and 2 at 2.96 Å)"}, "lowest_mixture_of_other_formulas": [{"formula": "LiAu2", "space_group": "Cmcm", "share_of_atoms": 0.75, "formation_energy_eV_per_atom": -0.425, "structure_is_from": "OQMD"}, {"formula": "LiAu", "space_group": "Pm-3m", "share_of_atoms": 0.25, "formation_energy_eV_per_atom": -0.531, "structure_is_from": "the Materials Project"}], "energy_above_that_mixture_meV_per_atom": -7}, "notes_on_the_results": {"notes": ["DFT reaches this structure both by itself and after a learned potential has taken the relaxation's first steps. No distortion of lower symmetry was looked for, except any that an order of spins or orbitals brings, so the crystal may be unstable against one.", "The relaxed crystal is itself among the listed phases, one from OQMD.", "No lower state came from starting with parallel spins.", "Its electrons could fill whole bands, but these overlap the next by at least 1.59 eV."]}, "run_times": {"relaxation_and_ground_state": ["The learned potential PET-MAD, first guess at the structure, which DFT may not use (8 atoms): 13 s on 4 vCPUs (AMD EPYC).", "r²SCAN single point, 6 runs (8 atoms): from 9 s (250 k-points, light settings) to 22 s (250 k-points, spin-polarised, light settings) on 4 vCPUs (Intel Xeon), summing to 98 s.", "r²SCAN relaxation, 3 runs (8 atoms): from 9 s (300 k-points, 9 steps) to 39 s (686 k-points, 6 steps) on 16 vCPUs (Intel Xeon), summing to 70 s.", "r²SCAN relaxation (8 atoms, 120 k-points, 5 steps): 29 s on 4 vCPUs (Intel Xeon).", "r²SCAN single point with band energies (8 atoms, 360 k-points, bands at 275 k-points): 10 s on 16 vCPUs (Intel Xeon).", "r²SCAN single point with density of states (8 atoms, 192 k-points, 1,536-point k-mesh for the density of states): 10 s on 16 vCPUs (Intel Xeon).", "r²SCAN+SOC single point with density of states (8 atoms, 192 k-points, 1,536-point k-mesh for the density of states): 22 s on 16 vCPUs (Intel Xeon).", "Together these used 39 vCPU-minutes."]}}